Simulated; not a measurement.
{"formula": "BaFeGa3", "space_group": "Pm-3m", "property": "relaxed structure and formation energy", "method": {"name": "r²SCAN", "program": "dft", "known_error": "On magnetic metals in our tests, it missed measured formation enthalpies by 0.08 eV per atom and volumes by 2% on average."}, "notes": ["A learned potential took the relaxation's first steps, and DFT finished it. No distortion of lower symmetry was looked for, except any that an order of spins or orbitals brings, so the crystal may be unstable against one.", "The hull is built from a list of measured and predicted phases of these elements, in the same method. Most of those were relaxed by a learned potential and then loosely by DFT, which in a few left the potential's cell as it was.", "In our tests the cohesive energies of 22 transition metals missed by 0.4 eV per atom on average, and a compound carries its elements' errors in proportion.", "The states at the Fermi level are averaged over about 0.1 eV.", "The formation energy is relative to bcc Ba, ferromagnetic bcc Fe and α-Ga.", "Our list of phases has no other structure of this formula, so none was compared.", "r²SCAN puts the magnetic metals Cr, Fe and Co too low in energy beside many of their compounds, so one that has been made can seem unstable, most of all where that element is among its competing phases. In our tests, the formation energies of CoSb, Co₂P, Zr₂Co, HfCo₂, FeGe, FeSi and Cr₃Si lay about 0.1 to 0.2 eV per atom above measured ones, but those of Pt's alloys with Cr or Fe (CrPt₃, FePt, FePt₃ and Fe₃Pt) lay about as far below.", "r²SCAN can give a metal moments that are too large, or that the real one lacks, and can choose the wrong order."], "structure": {"cell": {"a": 4.735}, "sites": [["Ba", "1a", 0, 0, 0], ["Fe", "1b", 0.5, 0.5, 0.5], ["Ga", "3c", 0, 0.5, 0.5]], "relaxed_in": "r²SCAN", "before_relaxation": {"source": "a calculated one from the Alexandria database", "space_group": "Pm-3m", "cell": {"a": 4.722}, "sites": [["Ba", "1a", 0, 0, 0], ["Fe", "1b", 0.5, 0.5, 0.5], ["Ga", "3c", 0, 0.5, 0.5]]}}, "values": {"formation_energy_eV_per_atom": -0.308, "energy_above_hull_meV_per_atom": 126, "cohesive_energy_eV_per_atom": 3.35, "band_gap_eV": 0.0, "states_at_fermi_level_per_eV_per_atom": 0.34, "unenhanced_sommerfeld_coefficient_mJ_per_K2_per_mol_of_atoms": 0.79, "density_g_per_cm3": 6.29, "volume_Å3_per_atom": 21.23, "magnetic_order": "antiferromagnetic", "kind_of_order_is_decided_in_this_method": true, "net_moment_μB_per_formula_unit": 0.0, "dimensions_of_bonding": 3, "is_polar": false, "nearest_neighbours_Å": {"Fe–Ga": 2.37, "Ba–Ga": 3.35}, "neighbours": {"Ba": "12 Ga at 3.35 Å [cuboctahedron]", "Fe": "6 Ga at 2.37 Å [octahedron]", "Ga": "2 Fe at 2.37 Å (180° apart), 4 Ba at 3.35 Å and 8 Ga at 3.35 Å"}, "lowest_mixture_of_other_formulas": [{"formula": "BaGa2", "space_group": "P6/mmm", "share_of_atoms": 0.4, "formation_energy_eV_per_atom": -0.577, "structure_is_from": "the Materials Project"}, {"formula": "BaGa4", "space_group": "I4/mmm", "share_of_atoms": 0.333, "formation_energy_eV_per_atom": -0.509, "structure_is_from": "the Materials Project"}, {"formula": "Fe3Ga", "space_group": "Pm-3m", "share_of_atoms": 0.267, "formation_energy_eV_per_atom": -0.126, "structure_is_from": "the Materials Project"}], "energy_above_that_mixture_meV_per_atom": 126}, "notes_on_the_results": {"notes": ["The relaxed crystal is itself among the listed phases, one from Alexandria."]}, "run_times": {"relaxation_and_ground_state": ["The learned potential PET-OMat, first guess at the structure, which DFT may not use (5 atoms): 7 s on 4 vCPUs (Intel Xeon).", "r²SCAN single point, 16 runs: from 4 s (5 atoms, 500 k-points, light settings) to 29 s (10 atoms, 250 k-points, spin-polarised, light settings) on 4 vCPUs (AMD EPYC), summing to 3.6 min.", "r²SCAN relaxation, 2 runs (5 atoms, 500 k-points, spin-polarised): 19 s (2 steps) and 22 s (4 steps) on 4 vCPUs (AMD EPYC).", "r²SCAN relaxation, 2 runs (10 atoms, spin-polarised): 16 s (6×6×6 k-mesh, 4 steps) and 2.3 min (192 k-points, 9 steps) on 16 vCPUs.", "r²SCAN single point with band energies (10 atoms, 432 k-points, bands at 45 k-points, spin-polarised): 8 s on 16 vCPUs (AMD EPYC).", "Together these used 60 vCPU-minutes."]}}